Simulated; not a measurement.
{"formula": "CoFe3Cr2(PO4)6", "space_group": "R3", "property": "band gap and magnetic moments under pressure", "method": {"name": "r²SCAN+U (U = 2.3 eV on Co, 2.5 eV on Fe and 1 eV on Cr), from cells of slightly less and more volume with the shape and atoms relaxed, at 0 K", "program": "dft", "known_error": "In our tests of r²SCAN on nine mostly stiff crystals without moments, the gap's dE/d ln V was on average 1.0 eV from the measured one and its dE/dP 7 meV per GPa, though a soft crystal's error per GPa can be many times that, and those tests say nothing of a magnet's slopes."}, "notes": ["The remaining notes are on the crystal's structure and ground state.", "In our tests on oxides, the gap in r²SCAN with a U missed measured ones by 0.5 eV on average, and was about as often too wide as too narrow.", "r²SCAN+U can choose the wrong magnetic order, or give one to a crystal that really has none."], "caution": "Some of these results are doubtful; see the notes after them.", "values": {"gap_slope_with_pressure_meV_per_GPa": null, "gap_slope_with_log_volume_eV": null, "least_direct_gap_slope_with_log_volume_eV": -3.88, "log_moment_slope_with_log_volume": 0.13, "hydrostatic_bulk_modulus_GPa": 156}, "structure": {"cell": {"a": 8.548, "c": 19.955}, "sites": [["Co", "3a", 0, 0, 0.0069], ["Fe", "3a", 0, 0, 0.2133], ["Fe", "3a", 0, 0, 0.5068], ["Fe", "3a", 0, 0, 0.7141], ["Cr", "3a", 0, 0, 0.3598], ["Cr", "3a", 0, 0, 0.8615], ["P", "9b", 0.0001, 0.2992, 0.1096], ["P", "9b", 0.0001, 0.7, 0.6106], ["O", "9b", 0.0078, 0.8331, 0.2888], ["O", "9b", 0.0114, 0.8051, 0.673], ["O", "9b", 0.01, 0.1766, 0.7892], ["O", "9b", 0.0156, 0.2069, 0.1716], ["O", "9b", 0.1388, 0.6781, 0.2149], ["O", "9b", 0.1389, 0.4598, 0.7133], ["O", "9b", 0.1659, 0.4913, 0.0975], ["O", "9b", 0.1663, 0.6745, 0.599]], "relaxed_in": "r²SCAN+U (U = 2.3 eV on Co, 2.5 eV on Fe and 1 eV on Cr)", "starting_structure": "a calculated one from the Materials Project"}, "ground_state": {"method": "r²SCAN+U", "program": "dft", "energy_above_hull_meV_per_atom": 53, "band_gap_eV": 1.69, "magnetic_order": "ferrimagnetic", "kind_of_order_is_decided_in_this_method": false}, "notes_on_the_results": {"notes": ["With 2% less and more volume (steps of 0.02 in ln V), and the shape and atoms relaxed, in the same magnetic order, the pressure changes by +3.26 and −2.98 GPa, which is a bulk modulus of 156 GPa. Each 1% of volume changes a by 0.27% and c by 0.46%.", "The r²SCAN+U gap changes by +61 meV when squeezed and by −81 meV when stretched. Those make no single slope, as the top of the valence bands moves to another k-point when squeezed. The squeezed side alone gives a dE/d ln V of −3.06 eV and the stretched side −4.04, and neither counts as a result.", "The least direct gap changes by +74 meV when squeezed and by −81 meV when stretched, so its dE/d ln V is −3.88 eV and its dE/dP is 24.9 meV per GPa.", "The integral of the spin density's size, which is 0.69 μB per atom, changes by −0.26% when squeezed and by +0.27% when stretched, so d ln m/d ln V is 0.13. The net moment doesn't change."]}, "run_times": {"this_property": ["r²SCAN+U relaxation in a fixed cell, 5 runs (36 atoms, 98 k-points, spin-polarised): from 37 s (2 steps) to 97 s (6 steps) on 16 vCPUs (AMD EPYC), summing to 5.0 min.", "r²SCAN+U single point with band energies, 3 runs (36 atoms, 98 k-points, spin-polarised): from 44 s to 67 s (both of those: bands at 30 k-points) on 16 vCPUs, summing to 3.0 min.", "Together these used 2.1 vCPU-hours."]}}